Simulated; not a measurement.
{"material": "amorphous SiO₂/largely crystalline HfO₂ with an oxide layer of 50% Li and 50% Lu", "family": "dipole layers between amorphous silica and largely crystalline hafnia", "design": {"dopant": "Li", "codopant": "Lu", "share": 50}, "added_cations_1e14_per_cm2": {"Li": 3.63, "Lu": 3.63}, "method": "Learned potentials made this structure. NEP89 quenched the two films, and PET-MAD relaxed them, and then, with every mass set to 25 u, melted the middle of the stack at 5000 K, held it at 3200 K for 4.5 ps, cooled it to 1400 K in 9 ps and then to 100 K, and relaxed it. r²SCAN in our DFT code at 500 eV (PAW, Γ point, dipole correction) then relaxed it for up to 12 steps, towards 0.12 eV/Å. Atoms tagged 0 stayed where the potentials put them, and those tagged 2 moved as one body. The undoped stacks' and crystalline oxides' values were calculated beforehand in our DFT code, with the same PAW files. A threshold shift is the vacuum step of a blank, which is the same stack with a layer of HfO₂, less this stack's.", "check_against_measurements": {"summary": "This method missed its check against measured shifts twice. At first, against the stack with no layer, only three of La, Al, Y, Mg and Sc had the right sign, where four were asked. The blank was brought in after that, and Ti, Ta, Sr and three lanthanides were tried, the last with Y standing in for them in the melt. Differences between layers were then 0.32 V off (root mean square), where 0.25 was allowed and predicting no change gives 0.44. Against the blank, ten of the 11 shifts were too negative, and two of the three measured as positive weren't reproduced. The most negative shift was about twice the largest reported for it, and for the four new elements with negative measured shifts, differences were no better than predicting none. So the check supports a large change's direction, and not its size. Most measured doses are unknown, and two values are inferred from abstracts. The other elements, and the gap, thickness and energy, are unchecked.", "properties": {"threshold shift": {"bar": "missed, with differences between layers 0.32 V off, where 0.25 was allowed and predicting no change gives 0.44, and two of three measured positive shifts not reproduced", "least_change_taken_as_resolved": "0.75 V"}}}, "limits": "There is no silicon channel, gate metal or fixed charge, and the layer was put at the interface by hand. The potentials have no explicit long-range electrostatics. PET-MAD's energies favour large dipoles more than r²SCAN's do, so it probably exaggerates differences between layers. The slab's free faces can set its gap. The melt's height is fixed by an assumed volume for each oxide, which the added thickness mostly repeats.", "zero_of_the_shifts": "The blank only adds HfO₂ to HfO₂, which should shift nothing, yet its vacuum step lies 0.26 ± 0.05 V from that of the stack with no layer, for an unknown cause. So the zero of these shifts is unsure by about that much, and those from the blank were mostly more negative than the measured ones.", "cells": 128, "threshold_shift_V": {"mean": -0.632, "standard_error": 0.084}, "added_thickness_angstrom": {"mean": 1.679, "standard_error": 0.022}, "slab_gap_r2SCAN_plus_HSE06_opening_eV": {"mean": 4.875, "standard_error": 0.046}, "energy_per_cation_from_crystalline_oxide_eV": {"mean": -0.255, "standard_error": 0.031}, "single_cells_shifts_V": [-0.25, -0.19, 0.11, -0.88, 0.26, -0.61, -0.58, -0.93, -0.77, -1.62, -0.85, 0.83, -1.13, -2.53, -0.53, -0.26, -1.27, 0.77, 1.48, -1.27, -0.62, -0.14, 0.27, -0.05, -1.51, 0.95, -0.84, -1.46, 0.08, -1.35, 0.52, -1.61, -0.01, 0.58, 0.59, -2.78, -0.13, -0.71, -2.03, 0.35, -0.88, 0.15, -0.44, -2.15, -1.37, 0.31, 0.02, 0.3, 0.37, -1.36, -0.97, -0.72, -2.33, -1.5, 1.54, -1.41, -1.25, -0.73, -0.53, -0.28, -1.52, -0.89, 0.17, 0.49, 0.02, -0.09, -1.58, -1.57, 0.22, -0.65, -1.48, 0.58, 0.7, 0.89, -1.1, -0.85, -1.61, -0.13, 2.02, -2.88, -0.03, 0.27, -0.95, -2.16, -0.96, -0.68, -1.38, -0.94, -1.43, -2.04, -1.63, -0.15, 0.22, -0.53, -1.62, 0.06, -0.2, -0.4, -1.88, -1.32, -1.19, -0.77, -0.39, -2.34, 0.19, 0.88, 0.43, -1.26, -0.81, -0.29, -0.32, -1.21, -2.59, -0.41, 0.07, -0.88, -0.24, -2.37, -0.68, -0.35, 0.36, -2.28, 0.63, -1.29, -1.66, -1.42, -0.64, 0.31], "report": "Means over 128 cells, each ± its standard error. Learned potentials melted, quenched and relaxed them, and r²SCAN relaxed their middles further.\nThreshold shift from the blank: −0.63 ± 0.08 V. Single cells scatter by 0.95 V, with quartiles of −1.35, −0.64 and +0.07 V.\nThat is a dipole of −0.23 ± 0.03 D for each added cation, counted positive where the hafnia's side is positive.\nFrom the stack with no layer, the shift would be −0.37 ± 0.09 V. The check against measurements didn't settle which zero is better.\nFormal ionic charges on the same atoms, with no electronic screening, would give −0.34 ± 0.30 V from the blank.\nIn 4 of the cells, HSE06 at fixed atoms moves the shift by +0.02 ± 0.01 V. That isn't included.\nNo measured shift was compared for Li.\nNo measured shift was compared for Lu.\nLi: effective coordination number 3.1, with Li–O bonds of 1.97 Å. Of its oxygens, 63% also bind Si and 50% Hf. Its depths have a standard deviation of 2.8 Å.\nLu: effective coordination number 5.0, with Lu–O bonds of 2.19 Å. Of its oxygens, 55% also bind Si and 57% Hf. Its depths have a standard deviation of 1.8 Å.\nAgainst the stack with no layer, Si–O–Si bridges change by −3.1 ± 0.2 a cell, and oxygens on just one Si by +6.4 ± 0.4. Against the blank, whose HfO₂ itself opens about two bridges, they change by −1.1 ± 0.2 and +2.3 ± 0.4.\nThickness added to the stack with no layer: +1.68 ± 0.02 Å. The melt was held 1.73 Å taller, by an assumed 23.8 Å³ for each added cation with its oxygen, so this thickness mostly repeats an input.\nGap of the whole slab: 4.87 ± 0.05 eV, against 5.09 in the blank. It is r²SCAN's mean of 3.83 eV, plus the 1.04 eV that HSE06 adds in 4 of the cells.\nIn r²SCAN the highest filled state lies 92% on O, with 27% in the two unmelted outer layers. In r²SCAN the lowest empty state lies 48% on O, 41% on Hf, 8% on Si, with 67% in the two unmelted outer layers. A state's shares are as our DFT code divides it among the atoms, and another division would give other shares.\nEnergy to take in a cation from Li₂O (space group 225, relaxed in r²SCAN in VASP) and Lu₂O₃ (space group 206, relaxed in r²SCAN in VASP): −0.25 ± 0.03 eV. It includes what the fast quench leaves in the glass.\nr²SCAN's root mean square force on the melted atoms was 0.22 eV/Å before it relaxed them. The largest force left in a cell has a median of 0.10 eV/Å, and is at most 1.23.", "run_times": ["melt and quench of 2 cells with the learned potential PET-MAD, 64 runs (160 atoms): 1,886 to 5,383 s each on 4 vCPUs (AMD EPYC, Intel Xeon).", "r²SCAN relaxation in our DFT code, 128 runs (160 atoms): 102 to 1,441 s each on 16 vCPUs (AMD EPYC, Intel Xeon).", "HSE06 single point in our DFT code, 4 runs (160 atoms): 375 to 519 s each on 16 vCPUs (AMD EPYC)."]}